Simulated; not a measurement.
{"formula": "RbH4Cl", "space_group": "Pmmn", "property": "band gap", "method": {"name": "HSE06, without phonons or spin–orbit coupling, but for the values that name the coupling", "program": "dft"}, "notes": ["Coordinates of k are in the reciprocal axes of the conventional cell."], "structure": {"origin_choice": 2, "cell": {"a": 5.143, "b": 6.503, "c": 6.184}, "sites": [["Rb", "2a", 0.25, 0.25, 0.1765], ["H", "4e", 0.25, 0.0112, 0.6498], ["H", "4e", 0.25, 0.5598, 0.5547], ["Cl", "2b", 0.25, 0.75, 0.1414]], "relaxed_in": "r²SCAN", "starting_structure": "a calculated one from the Alexandria database"}, "values": {"band_gap_eV": 6.54, "gap_type": "indirect", "valence_top_at": "zone-boundary point k = (0, 0, 0.5)", "conduction_bottom_at": "Γ", "least_direct_gap_eV": 6.58, "least_direct_gap_at": "zone-boundary point k = (0, 0, 0.5)", "band_gap_with_spin_orbit_eV": 6.52}, "ground_state": {"method": "r²SCAN", "program": "dft", "energy_above_hull_meV_per_atom": 31, "band_gap_eV": 5.77, "magnetic_order": "none"}, "notes_on_the_results": {"notes": ["The gap with spin–orbit coupling is HSE06's, less the 0.02 eV that the coupling takes from the gap in r²SCAN on this structure.", "The remaining notes are on the crystal's structure and ground state.", "The crystal's relaxation began in space group P-1 with 12 atoms in the primitive cell, and ended within 0.03 Å of the higher symmetry of space group Pmmn."], "on_the_method": {"known_error": "In our tests on 19 halides to which it gave over 6 eV, HSE06 was 2 eV narrower than the measured gap on average."}}, "run_times": {"this_property": ["HSE06 single point with band energies (12 atoms, 36 k-points, bands at 7 k-points): 11 s on 16 vCPUs (Intel Xeon).", "r²SCAN+SOC single point with band energies (12 atoms, 48 k-points, with a search for the band edges over many further k-points): 4 s on 16 vCPUs (AMD EPYC).", "Together these used 4.0 vCPU-minutes.", "Of these, the runs added for a study of the band edges with spin–orbit coupling (methods run: r²SCAN+SOC) used 64 vCPU-seconds.", "A calculation may also rest on runs that weren't added for it."]}}